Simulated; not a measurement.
{"formula": "SrCeInBr6", "space_group": "P-31c", "property": "relaxed structure and formation energy", "method": {"name": "r²SCAN+U (U = 1 eV on Ce)", "program": "dft", "known_error": "On oxides and halides of Ce and uranium in our tests, it missed measured formation enthalpies by 0.04 eV per atom on average."}, "notes": ["A learned potential took the relaxation's first steps, and DFT finished it. No distortion of lower symmetry was looked for, except any that an order of spins or orbitals brings, so the crystal may be unstable against one.", "The hull is built from a list of measured and predicted phases of these elements, in the same method. Most of those were relaxed by a learned potential and then loosely by DFT, which in a few left the potential's cell as it was.", "The energies of the metals with a U, and of O₂, F₂ and Cl₂, each have a shift that is fitted to measured formation enthalpies.", "Through its 6 Br, Sr shares edges with 3 Ce, and corners with 6 In. Through its 6 Br, Ce shares edges with 3 Sr, and corners with 6 In. Through its 6 Br, In shares corners with 6 Sr and 6 Ce.", "Our list of phases has no other structure of this formula, so none was compared.", "The electrons with a U may settle in several states, and this is the lowest that a search found in this cell. The moment on Ce is the spin alone, without the orbital moment, which opposes the spin and is usually larger.", "In our tests on UO₂, CeO₂ and CeF₃, the gap in r²SCAN+U was about 1 to 3 eV too narrow (against the measured gaps in Chen and Kaltsoyannis, J. Phys. Chem. C 126, 11426, 2022; Lukens et al., Chemical Science, 2023; and Itoh et al., Journal of Luminescence, 2009).", "r²SCAN+U can choose the wrong magnetic order, or give one to a crystal that really has none."], "caution": "Some of these results are doubtful; see the notes after them.", "values": {"formation_energy_eV_per_atom": -1.943, "energy_above_hull_meV_per_atom": 38, "band_gap_eV": 2.13, "gap_is_direct": true, "least_direct_gap_eV": 2.13, "density_g_per_cm3": 3.8, "volume_Å3_per_atom": 39.88, "magnetic_order": "ferromagnetic", "kind_of_order_is_decided_in_this_method": false, "net_moment_μB_per_formula_unit": 1.0, "dimensions_of_bonding": 3, "is_polar": false, "nearest_neighbours_Å": {"Ce–Br": 2.93, "Sr–Br": 3.05, "In–Br": 3.32}, "neighbours": {"Sr": "6 Br at 3.05 Å [SrBr₆ octahedron, angles 81 to 93°]", "Ce": "6 Br at 2.93 Å [CeBr₆ octahedron, angles 85 to 93°]", "In": "6 Br at 3.32 Å [InBr₆ octahedron, angles 86 to 94°]", "Br": "1 Ce at 2.93 Å, 1 Sr at 3.05 Å and 1 In at 3.32 Å"}, "lowest_mixture_of_other_formulas": [{"formula": "CeIn2Br5", "space_group": "Pnma", "share_of_atoms": 0.444, "formation_energy_eV_per_atom": -1.519, "structure_is_from": "Alexandria"}, {"formula": "SrBr2", "space_group": "Pnma", "share_of_atoms": 0.333, "formation_energy_eV_per_atom": -2.42, "structure_is_from": "the Materials Project"}, {"formula": "CeBr3", "space_group": "P6_3/m", "share_of_atoms": 0.222, "formation_energy_eV_per_atom": -2.246, "structure_is_from": "the Materials Project"}], "energy_above_that_mixture_meV_per_atom": 38}, "structure": {"cell": {"a": 7.782, "c": 13.687}, "sites": [["Sr", "2c", "1/3", "2/3", 0.25], ["Ce", "2d", "2/3", "1/3", 0.25], ["In", "2b", 0, 0, 0], ["Br", "12i", 0.0123, 0.3677, 0.6291]], "relaxed_in": "r²SCAN+U (U = 1 eV on Ce)", "before_relaxation": {"source": "a calculated one from the Alexandria database", "space_group": "P-31c", "cell": {"a": 7.816, "c": 13.998}, "sites": [["Sr", "2c", "1/3", "2/3", 0.25], ["Ce", "2d", "2/3", "1/3", 0.25], ["In", "2b", 0, 0, 0], ["Br", "12i", 0.0136, 0.368, 0.6316]]}}, "notes_on_the_results": {"notes": ["The formation energy is relative to fcc Sr (ferromagnetic in r²SCAN, unlike the real metal; the moments lower that metal by about 8 meV per Sr atom), Ce's fitted energy, tetragonal In and solid Br₂.", "The magnetic order is undecided, since the lowest states are too close to rank with confidence. The spins lie 7.8 Å or more apart and hardly couple, so they would be paramagnetic at all but the lowest temperatures.", "Occupations of the f shells' natural orbitals, out of 1 for each spin, with U = 1 eV on Ce: Ce, majority 1.00, 0.04, 0.03 × 2, 0.01 × 3 and minority 0.02 × 3, 0.01 × 3, 0.00.", "The band gap is direct, at M. Both edges of the gap belong to the majority spin. The valence bands are as high at Γ, to within 0.01 eV."]}, "run_times": {"relaxation_and_ground_state": ["The learned potential PET-MAD, first guess at the structure, which DFT may not use (18 atoms): 17 s on 4 vCPUs (AMD EPYC).", "r²SCAN+U single point, 8 runs (18 atoms): from 38 s (12 k-points, spin-polarised, light settings) to 2.0 min (18 k-points, spin-polarised) on 4 vCPUs (Intel Xeon), summing to 9.8 min.", "r²SCAN+U single point, 4 runs (36 atoms, spin-polarised, light settings): from 26 s (9 k-points) to 85 s (16 k-points) on 16 vCPUs (Intel Xeon), summing to 4.0 min.", "r²SCAN+U search for the lowest filling of the orbitals, 2 runs (18 atoms, 2×2×2 k-mesh, spin-polarised, light settings): 37 s to 4.8 min each on 4 vCPUs (Intel Xeon).", "r²SCAN+U relaxation, 3 runs (18 atoms, spin-polarised): from 40 s (75 k-points, 2 steps) to 1.7 min (18 k-points, 7 steps) on 16 vCPUs, summing to 3.1 min.", "r²SCAN+U single point with band energies, 2 runs (18 atoms, 75 k-points, spin-polarised): 39 s (bands at 30 k-points) and 74 s (bands at 24 k-points) on 16 vCPUs.", "Together these used 3.4 vCPU-hours."]}}